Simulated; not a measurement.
{"formula": "La2Rh3PdSn2", "space_group": "P3m1", "property": "optical response and colour of a metal", "method": {"name": "r²SCAN", "program": "dft", "known_error": "In our tests on 21 metals, its reflectance near 633 nm missed the measured one by 4 percentage points in the median, but by 19 to 28 in copper, TiN and AuAl₂, and in an earlier test by 38 in VN."}, "notes": ["The spectrum is that of independent particles, without local fields or spin–orbit coupling. The free electrons' damping isn't calculated, but taken as 0.1 eV. The transitions between bands are smeared by 0.1 eV, and their lifetimes, which would smooth peaks and dips, are left out.", "A reflectance is a flat surface's at normal incidence, and the colour is that of its mirror reflection in daylight. They and ε are means over polarisations. The film is free-standing and has that mean ε, and the sunlight is AM1.5G. The sphere is far smaller than the wavelength, and a value for a range is a mean over photon energy.", "r²SCAN misplaces the f levels of La, so the transitions from or to them are unreliable.", "The lowest plasmon is taken as the first energy at which ε₁ rises through zero with an ε₂ under 2, or under 5 if that zero is sharp. The strongest peak of energy loss can lie far higher. Over 8 eV ε₁ often grazes zero, so the plasmon can be many eV wide, and another zero could have counted. Its energy hasn't been tested against measurement."], "structure": {"cell": {"a": 4.548, "c": 9.57}, "sites": [["La", "1a", 0, 0, 0], ["La", "1b", "1/3", "2/3", 0.488], ["Rh", "1a", 0, 0, 0.3119], ["Rh", "1a", 0, 0, 0.6763], ["Rh", "1b", "1/3", "2/3", 0.1698], ["Pd", "1b", "1/3", "2/3", 0.8168], ["Sn", "1c", "2/3", "1/3", 0.2415], ["Sn", "1c", "2/3", "1/3", 0.7331]], "relaxed_in": "r²SCAN", "starting_structure": "a calculated one from the Open Quantum Materials Database"}, "values": {"unscreened_plasma_energy_of_free_electrons_eV": 4.32, "least_unscreened_plasma_energy_over_polarisations_eV": 3.24, "polarisation_of_plasmon_and_onset": "across c", "lowest_plasmon_eV": 12.09, "interband_onset_eV": null, "reflectance_percent": {"450 nm": 48, "550 nm": 50, "633 nm": 52, "650 nm": 52}, "permittivity_at_633_nm": {"ε1": -1.6, "ε2": 16}, "interband_ε2": {"0.5 eV": 76, "0.75 eV": 29, "1 eV": 20, "1.25 eV": 17, "1.5 eV": 16, "2 eV": 15, "3 eV": 9.8, "5 eV": 8.2}, "plasmonic_quality_−ε1/ε2_at_633_nm": 0.1, "colour_CIELAB": {"L*": 76, "a*": 0, "b*": 3, "C*": 3}, "sunlight_absorbed_by_an_opaque_piece_percent": 42, "daylight_through_a_10_nm_film_percent": 31, "width_of_hyperbolic_range_eV": 0.0, "absorption_of_a_small_sphere_in_water_um2_per_um3": {"400 to 700 nm": 20, "700 to 1350 nm": 7.0}, "mean_interband_ε2_from_800_to_2500_nm": 26}, "ground_state": {"method": "r²SCAN", "program": "dft", "energy_above_hull_meV_per_atom": 38, "magnetic_order": "none"}, "notes_on_the_results": {"notes": ["The free electrons' plasma energy is 4.32 eV (4.8 across c and 3.2 along c). The plasmon is given for light polarised across c, where the crystal conducts best. That polarisation's ε₁ first rises through zero at 3.41 eV, but with an ε₂ of 7.4 that is too damped to count as a plasmon. The lowest zero that is sharp, or has little loss, is the plasmon at 12.09 eV.", "Up to 8 eV, the mean ε₂ of the transitions between bands has a local peak of 9.7 at 4.0 eV. For light polarised across c, the ε₂ of the transitions between bands is already over 1 at 0.3 eV, the lowest energy that is looked at, so no onset is given. A clear window, in which it stays under 1 just above the plasmon, is looked for only where the plasmon lies under 5 eV.", "At 633 nm, by axis, ε is −4.7 + 17i across c and 4.7 + 14i along c. Depending on the polarisation, it reflects 57% across c and 43% along c, a contrast of 14 points.", "Between 0.5 and 5 eV, a small sphere of it in water absorbs with its most prominent peak at 3.36 eV, where its cross-section for each volume is 38 μm² per μm³ and ε is −0.42 + 7.5i for the polarisation that absorbs most. By 5 eV that cross-section has risen further, to 59. The sphere's plasmon needs ε₁ near −3.5 and a small ε₂.", "From 1.13 eV to 2.78 eV, ε₁ is negative for one polarisation and positive for another, and that is the widest of several such stretches. But to count as hyperbolic it has to be larger in size than ε₂ in both, and no such range is 0.05 eV wide. Within that stretch it comes nearest at 1.40 eV, where ε is −10 + 18i across c and 5.8 + 16i along c."]}, "run_times": {"this_property": ["r²SCAN single point with independent-particle optics (8 atoms, 450 k-points, 154 bands, k·p interpolation between the k-points): 2.2 min on 4 vCPUs (AMD EPYC)."]}}